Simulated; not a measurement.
{"formula": "Rb2Zr(IO3)6", "space_group": "R-3", "property": "band gap", "method": {"name": "HSE06, without phonons or spin–orbit coupling, but for the values that name the coupling", "program": "dft"}, "notes": ["HSE06's band edges were sought on its k-mesh, at points where the ground state's bands lie at or near their edges, and where its own levels pointed to a narrower gap. So a place that symmetry doesn't fix is usually taken from those bands, and is only rough.", "The change that spin–orbit coupling makes to the gap is from HSE06 made self-consistent with it.", "Coordinates of k are in the reciprocal axes of the conventional cell."], "values": {"band_gap_eV": 4.72, "gap_type": "indirect", "valence_top_at": "Γ", "conduction_bottom_at": "zone-boundary point k = (0, 1, 0.5)", "least_direct_gap_eV": 4.98, "least_direct_gap_at": "near k = (0.34, 0.44, 0.04)", "band_gap_with_spin_orbit_eV": 4.68, "least_direct_gap_with_spin_orbit_eV": 4.9}, "structure": {"cell": {"a": 11.63, "c": 11.599}, "sites": [["Rb", "6c", 0, 0, 0.3335], ["Zr", "3a", 0, 0, 0], ["I", "18f", 0.0137, 0.3954, 0.7807], ["O", "18f", 0.0434, 0.5781, 0.3564], ["O", "18f", 0.0463, 0.1586, 0.1104], ["O", "18f", 0.0681, 0.5478, 0.122]], "relaxed_in": "r²SCAN", "starting_structure": "a measured one from the Crystallography Open Database"}, "ground_state": {"method": "r²SCAN", "program": "dft", "energy_above_hull_meV_per_atom": 0, "band_gap_eV": 3.85, "band_gap_with_spin_orbit_eV": 3.8, "magnetic_order": "none"}, "notes_on_the_results": {"on_the_method": {"known_error": "In our tests on crystals other than halides to which it gave 4 to 6 eV, HSE06 missed 14 measured band gaps by 0.4 eV on average, nearly always too narrow, and 28 edges of absorption by as much, either way."}}, "run_times": {"this_property": ["HSE06 single point with band energies, 2 runs (27 atoms, 3×3×3 k-mesh): 34 s (bands at 2 k-points) and 47 s (bands at 4 k-points) on 16 vCPUs (AMD EPYC).", "HSE06+SOC single point with band energies (27 atoms, 3×3×3 k-mesh, bands at 2 k-points): 4.0 min on 32 vCPUs (AMD EPYC).", "Together these used 2.5 vCPU-hours."]}}